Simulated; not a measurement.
{"formula": "La2MgIn", "space_group": "Fm-3m", "property": "orbital make-up of the electronic states", "method": {"name": "r²SCAN, with Löwdin's projections of the states", "program": "our DFT code", "known_error": "In our tests on 61 crystals, our DFT code and VASP agreed within 0.05 eV on a centre and 1 point on a share nine times in ten, but another choice of orbitals often changes a share by 10 to 60% of itself, and typically moves a centre by 0.1 eV, or by 0.3 for an early metal's d and 0.7 for a metal's p."}, "notes": ["Our DFT code projects the states on free atoms' orbitals, made orthogonal by Löwdin's method, and our own script averages over energy, so counts and shares are approximate.", "A shell's centre is the mean energy of the middle 80% of its filled states, over all its element's atoms, and its marks are the means around their 10% and 90% points. Its count includes its share of the bonds, so a formally empty shell has one too.", "Energies are from the Fermi level, and states are counted down to −12 eV, or −17 for La 5d, In 5s and In 5p. A shell may have gaps between its marks, so its centre is a mean and needn't be a level. Weight in a distant band can pull a mark far out, and the centre too.", "Densities of states are of both spins, and are converged to about 5%, except beside narrow peaks and in dips. Those at the Fermi level are averaged over about 0.1 eV, so beside a steep edge they take in its tail.", "The rest of the states lies in shells that aren't named, such as most elements' outer s, or in no orbital, as between the atoms. Most metals' empty p shells aren't projected on, so their neighbours' counts and shares take in part of that weight.", "The d shell of La is wide enough to take in part of the neighbours' states, so its weight in the filled states and at the Fermi level can be too high.", "The f shell of La is empty in the free atom, so its count is mixed in from other states, and its weight in the filled states and at the Fermi level depends much on the projection.", "These states are calculated without spin–orbit coupling, which would split In 5p."], "structure": {"cell": {"a": 7.925}, "sites": [["La", "8c", 0.25, 0.25, 0.25], ["Mg", "4a", 0, 0, 0], ["In", "4b", 0.5, 0.5, 0.5]], "relaxed_in": "r²SCAN", "starting_structure": "a calculated one from the Open Quantum Materials Database"}, "values": {"filled_shells": {"La 5d": {"electrons_per_atom": 2.4, "centre_eV": -1.35, "lower_mark_eV": -3.9, "upper_mark_eV": -0.2}, "La 4f": {"electrons_per_atom": 0.1, "centre_eV": -0.82, "lower_mark_eV": -2.3, "upper_mark_eV": -0.1}, "In 5s": {"electrons_per_atom": 1.2, "centre_eV": -5.3, "lower_mark_eV": -5.8, "upper_mark_eV": -4.1}, "In 5p": {"electrons_per_atom": 2.4, "centre_eV": -1.33, "lower_mark_eV": -3.0, "upper_mark_eV": -0.4}}, "states_at_the_fermi_level_per_eV_per_atom": 0.85, "mean_states_per_eV_per_atom_in_ranges_from_the_fermi_level": {"−1.5 to 0 eV": 0.91, "−0.3 to 0 eV": 0.88, "0 to 0.3 eV": 0.72, "0 to 1.5 eV": 1.16}, "shares_at_the_fermi_level_percent": {"La 5d": 77, "La 4f": 5, "In 5p": 5, "In 5s": 1, "the rest": 11}, "states_at_the_fermi_level_per_eV_per_atom_of_its_element": {"La 5d": 1.32, "La 4f": 0.092, "In 5s": 0.032, "In 5p": 0.18}}, "ground_state": {"method": "r²SCAN", "program": "our DFT code", "energy_above_hull_meV_per_atom": 11, "magnetic_order": "none"}, "notes_on_the_results": {"notes": ["Within 1.5 eV of the Fermi level the density of states, per eV and atom and averaged over about 0.1 eV, is highest (2.26) at +0.90 eV. Within 1.5 eV of the Fermi level it is lowest (0.33) at +0.50 eV."]}, "run_times": {"this_property": ["Our DFT code, r²SCAN single point with density of states (4 atoms, 8×8×8 k-mesh, 14×14×14 k-mesh for the density of states): 16 s on 4 vCPUs (AMD EPYC)."]}}